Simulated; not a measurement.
{"formula": "K2Mg2(SO4)3", "space_group": "P2_13", "property": "effective masses", "method": {"name": "r²SCAN without spin–orbit coupling or phonons, as the bare bands' conductivity masses, averaged over each edge's carriers at 300 K", "program": "The DFT code and BoltzTraP2 26.3.1", "known_error": "We have no test on bands as narrow as its holes', whose masses depend strongly on the functional, and whose real carriers often hop as small polarons, while in our tests the electrons' masses of 12 semiconductors were 8% off HSE06's."}, "notes": ["The distance to the next band is the least at one k-point, among the states within 0.1 eV of the edge.", "A density-of-states mass gives the effective density of states at 300 K, and can lie under the conductivity mass where a band isn't parabolic.", "Coordinates of k are in the reciprocal axes of the conventional cell.", "The remaining notes are on the crystal's structure and ground state.", "The gap in r²SCAN is typically 20 to 30% too narrow, by our tests."], "structure": {"cell": {"a": 9.926}, "sites": [["K", "4a", 0.0671, 0.0671, 0.0671], ["K", "4a", 0.2985, 0.2985, 0.2985], ["Mg", "4a", 0.5851, 0.5851, 0.5851], ["Mg", "4a", 0.8486, 0.8486, 0.8486], ["S", "12b", 0.0342, 0.7312, 0.1264], ["O", "12b", -0.0011, 0.0893, 0.3489], ["O", "12b", 0.013, 0.8068, 0.2529], ["O", "12b", 0.0242, 0.9443, 0.7909], ["O", "12b", 0.08, 0.1753, 0.7445]], "relaxed_in": "r²SCAN", "starting_structure": "a measured one from the Crystallography Open Database"}, "values": {"electron_mass_mₑ": 0.53, "electron_density_of_states_mass_mₑ": 0.52, "effective_density_of_conduction_states_at_300_K_per_cm3": 9.4e+18, "conduction_bottom_at": "Γ", "distance_to_the_next_conduction_band_eV": 1.37, "hole_mass_mₑ": 24, "hole_density_of_states_mass_mₑ": 20, "effective_density_of_valence_states_at_300_K_per_cm3": 2.2e+21, "valence_top_at": "near k = (0.22, 0, 0)", "distance_to_the_next_valence_band_eV": 0.0}, "ground_state": {"method": "r²SCAN", "program": "dft", "energy_above_hull_meV_per_atom": 0, "magnetic_order": "none"}, "run_times": {"this_property": ["r²SCAN single point with band energies, 6 runs (76 atoms, 3×3×3 k-mesh): from 9 s (bands at 1 k-point) to 6.5 min (bands at 320 k-points) on 16 vCPUs, summing to 17 min.", "BoltzTraP2, band interpolation and Boltzmann transport (76 atoms, 25 bands, 94 irreducible k-points): 4 s on 4 vCPUs (AMD EPYC).", "Together these used 4.4 vCPU-hours."]}}